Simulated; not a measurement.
{"formula": "Ba2AcIrO6", "space_group": "C2/m", "property": "magnetic ground state among collinear orders", "method": {"name": "r²SCAN", "program": "dft", "known_error": "On insulators without a U in our tests, it told rightly whether a magnet has a net moment or is an antiferromagnet in 124 of 135, missed measured ordered moments by 0.4 μB on average, and gave an order to 9 of 22 that really have none."}, "notes": ["The moments are spins alone, and a site's is that within a sphere whose radius is about 0.4 of its atom's shortest bond. That holds only a third to three quarters of a 4d or 5d ion's spin.", "A label such as O1 counts that element's sites, in the structure's order.", "The values with spin–orbit coupling rest on a further run, with no atom moved and the spins started along c. All the others leave it out.", "The ground state's two gaps alone don't show whether spin–orbit coupling has inverted the bands.", "The magnetic orders were compared without spin–orbit coupling, which is strong on Ir, and can change which is lowest."], "caution": "Some of these results are doubtful; see the notes after them.", "values": {"magnetic_order": "antiferromagnetic", "kind_of_order_is_decided_in_this_method": true, "net_moment_μB_per_formula_unit": 0.0, "site_moments_μB": {"Ir": [0.84, -0.84], "O1": [0.17, -0.17], "O2": [0.04, -0.04]}, "with_spin_orbit": {"sizes_of_spin_moments_μB": {"Ir": 0.74, "O": {"from": 0.04, "to": 0.15}}}, "without_it_on_the_same_k_points": {"sizes_of_spin_moments_μB": {"Ir": 0.84, "O": {"from": 0.04, "to": 0.17}}}, "list_of_orders": [{"order": "parallel spins", "energy_meV_per_magnetic_atom": 0}, {"order": "spins opposed in 1/4 of the Ir–Ir pairs at 6.07 Å, half at 6.10 Å, 1/4 at 6.19 Å and none at 6.22 Å", "energy_meV_per_magnetic_atom": 8.8}, {"order": "the ground state's order (spins opposed in all of the Ir–Ir pairs at 6.07 Å, none at 6.10 Å, all at 6.19 Å and none at 6.22 Å)", "energy_meV_per_magnetic_atom": 12.4}, {"order": "spins opposed in half of the Ir–Ir pairs at 6.07 Å, all at 6.10 Å, half at 6.19 Å and all at 6.22 Å", "energy_meV_per_magnetic_atom": 16.0}]}, "structure": {"cell": {"a": 10.481, "b": 6.118, "c": 6.236, "beta": 125.05}, "sites": [["Ba", "4i", 0.2438, 0, 0.7327], ["Ac", "2a", 0, 0, 0], ["Ir", "2d", 0, 0.5, 0.5], ["O", "4i", 0.2829, 0, 0.2147], ["O", "8j", 0.0394, 0.2694, 0.3163]], "relaxed_in": "r²SCAN", "starting_structure": "a guess, made by putting other elements into another crystal's structure, and relaxing or resizing it with learned potentials"}, "ground_state": {"method": "r²SCAN", "program": "dft", "energy_above_hull_meV_per_atom": 4}, "notes_on_the_results": {"notes": ["By their coarse meshes of k-points, the list's energies can be several meV off.", "Spins are opposed in all of the Ir–Ir pairs at 6.07 Å and in none at 6.12 Å. The spins form alternating (100) layers, 4.3 Å apart. With its spins parallel, the net moment is 2.00 μB per formula unit, which counts the spin outside the spheres too.", "This is the lowest state found from eight collinear starts. The list's distances and energies, per Ir, are from rougher runs with fewer k-points, on the structure relaxed from parallel spins. With the two compared states relaxed and with the full k-points, this state lies 3.4 meV per Ir below parallel spins. The list leaves out further states, from +16.6 up.", "Without a U, the gap in r²SCAN of a compound with moments on an open d shell can be several times too narrow.", "By the formula's charges, its Ir has four 5d electrons, and in an octahedron spin–orbit coupling usually leaves such an ion with no moment (J = 0). So the real crystal may well have no moments on Ir, and no order of them. In our tests K₂OsBr₆ and Ba₂YIrO₆ kept their moments even with the coupling, though both are really non-magnetic (Warzanowski et al., doi:10.1103/PhysRevB.108.125120, 2023; and Hammerath et al., arXiv:1707.06027, 2017)."]}}